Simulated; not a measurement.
{"formula": "NbO2Br", "space_group": "Pnma", "property": "orbital make-up of the electronic states", "method": {"name": "r²SCAN+rVV10, with Löwdin's projections of the states", "program": "our DFT code", "known_error": "In our tests on 61 crystals, our DFT code and VASP agreed within 0.05 eV on a centre and 1 point on a share nine times in ten, but another choice of orbitals often changes a share by 10 to 60% of itself, and typically moves a centre by 0.1 eV, or by 0.3 for an early metal's d and 0.7 for a metal's p."}, "notes": ["Our DFT code projects the states on free atoms' orbitals, made orthogonal by Löwdin's method, and our own script averages over energy, so counts and shares are approximate.", "A shell's centre is the mean energy of the middle 80% of its filled states, over all its element's atoms, and its marks are the means around their 10% and 90% points. Its count includes its share of the bonds, so a formally empty shell has one too.", "What a shell has below the lowest energy that is counted, as in the 2s bands of N, O and F, is left out, so its count can be short.", "Energies are from the valence-band top, and states are counted down to −12 eV. A shell may have gaps between its marks, so its centre is a mean and needn't be a level. Weight in a distant band can pull a mark far out, and the centre too.", "The shares of the highest filled and the lowest empty state are means over any states that are degenerate with them. Those within 0.3 eV can differ, since a flatter band nearby can outweigh that state.", "The rest of the states lies in shells that aren't named, such as most elements' outer s, or in no orbital, as between the atoms. Most metals' empty p shells aren't projected on, so their neighbours' counts and shares take in part of that weight.", "These states are calculated without spin–orbit coupling, which would split Br 4p.", "The remaining notes are on the crystal's structure and ground state.", "The gap in r²SCAN+rVV10 is typically 20 to 30% too narrow, by our tests."], "values": {"filled_shells": {"Nb 4d": {"electrons_per_atom": 2.6, "centre_eV": -4.25, "lower_mark_eV": -6.3, "upper_mark_eV": -1.9}, "O 2p": {"electrons_per_atom": 4.8, "centre_eV": -3.53, "lower_mark_eV": -6.1, "upper_mark_eV": -1.5}, "Br 4p": {"electrons_per_atom": 5.3, "centre_eV": -1.41, "lower_mark_eV": -3.2, "upper_mark_eV": -0.4}}, "shares_within_0.3_eV_of_the_valence_band_top_percent": {"Br 4p": 88, "O 2p": 7, "Nb 4d": 3, "the rest": 1}, "shares_within_0.3_eV_of_the_conduction_band_bottom_percent": {"Nb 4d": 83, "O 2p": 9, "Br 4p": 6, "the rest": 2}, "shares_of_the_highest_filled_state_percent": {"Br 4p": 92, "O 2p": 5, "Nb 4d": 2, "the rest": 1}, "shares_of_the_lowest_empty_state_percent": {"Nb 4d": 85, "Br 4p": 8, "O 2p": 7, "the rest": 1}}, "structure": {"cell": {"a": 19.38, "b": 3.678, "c": 3.883}, "sites": [["Nb", "4c", 0.0734, 0.25, 0.0374], ["O", "4c", 0.0814, 0.25, 0.4982], ["O", "4c", 0.4663, 0.25, 0.4846], ["Br", "4c", 0.3205, 0.25, 0.4943]], "relaxed_in": "r²SCAN+rVV10", "starting_structure": "a calculated one, made by putting other elements into a structure from the Materials Project or the Crystallography Open Database and relaxing it with the learned potential PET-OMat"}, "ground_state": {"method": "r²SCAN+rVV10", "program": "our DFT code", "energy_above_hull_meV_per_atom": 0, "magnetic_order": "none"}, "run_times": {"this_property": ["Our DFT code, r²SCAN+rVV10 single point with density of states (16 atoms, 147 k-points, 630-point k-mesh for the density of states): 32 s on 16 vCPUs (Intel Xeon)."]}}